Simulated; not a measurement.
{"material": "amorphous Ta₃₁Ti₂₇Zr₂₇Y₁₅ oxide", "nominal_atomic_percent": {"O": 67.53, "Ta": 10.06, "Ti": 8.77, "Y": 4.87, "Zr": 8.77}, "how_its_cells_were_made": "The learned potential PET-MAD-S 1.6 cooled 6 melts of about 100 atoms (starting temperature 4000 to 4500 K) at 88 to 99 K/ps, with its pressure corrected to DFT's, to 45% of their starting temperature, and then to 300 K in a few ps. VASP, in r²SCAN+rVV10 without spin, then relaxed each glass's atoms and volume at 0 K. Springs kept the hot anions from pairing. So fast a quench leaves more disorder than a real glass has, and the composition may really crystallise or unmix.", "cell": "Number 5 of 6. One cell's values scatter about the glass's.", "atoms_in_the_cell": {"O": 67, "Ta": 10, "Ti": 9, "Y": 4, "Zr": 9}, "structure": {"method": "A learned potential's quench, last relaxed in r²SCAN+rVV10 by our DFT code.", "cubic_cell_side_angstrom": 10.742, "positions_angstrom": {"O": [[3.18, 8.53, 0.98], [8.76, 4.81, 10.44], [7.57, 2.05, 5.34], [10.15, 1.52, 8.92], [7.41, 7.01, 0.09], [6.79, 10.02, 4.63], [3.58, 7.24, 3.1], [4.82, 3.94, 6.22], [9.33, 9.44, 5.23], [3.11, 5.63, 5.1], [1.91, 1.91, 9.43], [7.7, 9.47, 10.09], [2.24, 7.69, 9.32], [5.23, 5.57, 1.75], [1.48, 6.54, 7.2], [8.97, 7.12, 8.43], [4.92, 7.46, 10.32], [1.85, 7.88, 4.92], [6.09, 5.04, 9.68], [7.34, 8.29, 6.63], [2.18, 4.99, 2.4], [8.94, 3.61, 3.44], [4.13, 10.33, 4.73], [6.9, 6.92, 4.27], [4.72, 7.87, 5.54], [8.63, 8.78, 2.73], [1.26, 0.19, 7.39], [6.64, 5.5, 6.97], [2.29, 10.29, 10.18], [7.23, 0.04, 1.92], [0.44, 6.35, 10.35], [9.6, 1.18, 4.02], [4.01, 2.92, 1.22], [2.63, 2.04, 6.42], [1.01, 3.9, 5.85], [3.26, 5.12, 9.85], [10.16, 2.0, 6.36], [1.79, 1.72, 1.5], [8.88, 4.35, 5.85], [4.89, 0.1, 9.93], [1.59, 0.21, 4.48], [1.02, 7.51, 2.45], [10.36, 10.01, 10.0], [7.22, 0.21, 7.41], [4.68, 0.59, 7.13], [9.45, 9.83, 7.57], [4.56, 2.48, 9.32], [0.82, 10.06, 2.06], [3.46, 3.0, 4.11], [10.64, 5.37, 4.05], [9.14, 7.06, 5.17], [7.58, 1.31, 9.67], [3.1, 9.23, 7.03], [4.07, 0.11, 1.98], [0.85, 2.75, 3.47], [8.22, 5.78, 2.26], [6.49, 2.92, 7.8], [2.66, 4.16, 7.68], [7.4, 3.06, 1.2], [4.26, 6.34, 7.49], [6.69, 4.53, 4.5], [5.91, 1.69, 3.32], [9.52, 8.06, 0.63], [5.4, 8.9, 8.21], [9.7, 1.52, 1.46], [0.36, 4.29, 8.85], [6.0, 8.55, 2.03]], "Ta": [[9.3, 6.59, 10.21], [5.87, 1.21, 8.58], [4.64, 7.35, 1.54], [1.54, 6.33, 3.7], [2.68, 3.22, 2.48], [10.26, 3.25, 4.86], [8.42, 5.54, 4.07], [2.71, 0.22, 6.01], [0.31, 0.98, 2.65], [1.78, 5.73, 8.94]], "Ti": [[5.6, 0.01, 2.95], [7.1, 3.65, 6.15], [2.89, 7.43, 6.45], [7.92, 8.53, 4.31], [7.73, 8.83, 1.12], [0.92, 0.3, 9.15], [3.05, 3.84, 5.76], [9.09, 8.13, 6.74], [8.74, 10.58, 9.14]], "Y": [[6.48, 7.08, 8.65], [2.63, 9.32, 3.17], [0.98, 8.49, 0.41], [9.12, 2.72, 10.43]], "Zr": [[7.82, 1.92, 2.81], [6.86, 4.97, 0.82], [0.96, 2.78, 7.73], [3.46, 1.34, 0.04], [5.36, 5.97, 5.45], [3.81, 8.92, 9.51], [5.51, 9.59, 6.31], [8.76, 0.48, 5.98], [4.71, 4.37, 8.4]]}}, "density": {"method": "The volume that VASP's r²SCAN+rVV10 gave after the learned potential's quench.", "known_error": "It was 4% from the measured density (root mean square) in 45 oxide glasses and dense films.", "g_per_cm3": 6.01}, "thermal_conductivity": {"method": "Calculated by the harmonic theory of Allen and Feldman, in r²SCAN+rVV10 without spin, by our plane-wave PAW DFT code. That relaxed the cell's atoms again at its volume, to 0.003 eV/Å, and found its force constants by perturbation theory, at 500 eV and Γ. They were interpolated to 4×4×4 wavevectors, with the long-ranged forces of the Born charges. A mode's diffusivity sums its couplings to the others by the heat flux, and we gave that sum's delta function a Gaussian's standard deviation of 1.2 meV, which is four spacings of the lower half of the modes. The modes have Bose–Einstein statistics, and the structure is frozen at every temperature. Anharmonicity, the long free paths of sound waves, any electrons' heat and a film's interfaces are left out.", "known_error": "It usually reads low, and it failed its check on films. For about 55 bulk oxide glasses at room temperature, it gave a median 0.8 of the measured value, and 0.65 to 1.1 for eight in ten. About a quarter of those were measured as diffusivities, which we multiplied by our own heat capacities. For 19 oxide and nitride films the median was 0.8 too, but that range was 0.5 to 1.6, and it predicted the changes between one laboratory's films no better than assuming none. In–Zn and In–Ga–Zn oxides read 0.45 to 0.75, and no oxide of Hf or Zr could be checked. Other temperatures are nearly unchecked, and the cold values can be much lower still, as Si₃N₄'s was at 100 K.", "at_300_k_w_per_m_k": 0.858, "along_x_y_and_z_at_300_k_w_per_m_k": [0.804, 0.926, 0.842], "by_temperature_w_per_m_k": {"100 K": 0.405, "150 K": 0.572, "200 K": 0.697, "250 K": 0.79, "300 K": 0.858, "400 K": 0.944, "500 K": 0.993, "600 K": 1.02}}, "dielectric_response": {"method": "Perturbation theory in r²SCAN+rVV10 by our DFT code, on a shifted 2×2×2 mesh, with the ions' part from the harmonic modes at Γ. One soft mode can dominate that part in a cell.", "known_error": "These weren't themselves checked against measurements. In 356 oxide cells both constants were a median 2% above those of a method in VASP, whose static constant erred by about 25% against measured oxides. That one was 1.6 to 1.8 times too high for five of nine films with much La or Zr, and only 0.4 to 0.6 of the four highest measured constants, those of Nb₂O₅, SrTa₂O₆, LaLuO₃ and a bismuth borate.", "electronic_dielectric_constant": 4.69, "static_dielectric_constant": 25.9, "mean_born_charges_e": {"O": -2.48, "Ta": 5.94, "Ti": 4.89, "Y": 4.12, "Zr": 5.17}}, "run_times": ["r²SCAN+rVV10 relaxation, perturbation theory with a field and Allen–Feldman sums in our DFT code (99 atoms): 542 s on 16 vCPUs (AMD EPYC)."]}